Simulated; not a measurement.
{"formula": "Si3N4", "space_group": "Fd-3m", "property": "point defect", "of": {"defect": "Al on Si's site", "site": ["Si", "8a", 0.125, 0.125, 0.125]}, "method": {"name": "r²SCAN supercell at one k-point, searched from several starting structures in PBEsol, corrected for its size, and set against HSE06's band edges", "program": "VASP 6.6.1, with our DFT code for the band edges and the permittivity, and pydefect 0.10.1 for the correction", "known_error": "Twenty-four acceptors' levels were 0.26 eV from measured ones on average, and mostly too deep, and localised holes were up to 0.8 eV too deep; formation energies were 0.5 eV off for Schottky and Frenkel pairs, nearly all in halides, and a like calculation of neutral oxygen vacancies was 0.8 eV off."}, "notes": ["The remaining notes are on the crystal's structure and ground state.", "The gap in r²SCAN is typically 20 to 30% too narrow, by our tests."], "caution": "Some of these results are doubtful; see the notes after them.", "values": {"host_band_gap_eV": 4.75, "stable_charges": [1, 0, -1], "transition_levels": [{"charges": "+1/0", "above_valence_band_eV": null, "below_conduction_band_eV": null}, {"charges": "0/-1", "above_valence_band_eV": 0.4, "below_conduction_band_eV": 4.35}], "formation_energy_with_fermi_level_at_valence_band_top_eV": {"+1": 2.93, "0": 2.95, "-1": 3.35}, "formation_energy_with_fermi_level_in_mid_gap_eV": 0.98, "growth_for_these_energies": {"favours_the_defect": "most", "chemical_potentials_from_elements_at_0_K_eV": {"Al": -2.23, "Si": -1.24}, "in_equilibrium_with": ["N₂ gas at 1000 K and 1 bar", "solid AlN from the Materials Project"]}, "unpaired_electrons": {"+1": 0, "0": 1, "-1": 0}}, "structure": {"origin_choice": 2, "cell": {"a": 7.73}, "sites": [["Si", "8a", 0.125, 0.125, 0.125], ["Si", "16d", 0.5, 0.5, 0.5], ["N", "32e", 0.2574, 0.2574, 0.2574]], "relaxed_in": "r²SCAN", "starting_structure": "a calculated one from the Open Quantum Materials Database"}, "ground_state": {"method": "r²SCAN", "program": "our DFT code", "energy_above_hull_meV_per_atom": 161, "magnetic_order": "none"}, "notes_on_the_results": {"notes": ["Charges from +1 to −1 were calculated, in a supercell of 84 atoms whose images lie 9.5 Å apart. There, at one mean-value k-point, away from Γ, VASP relaxed ten defect structures with PBEsol, and then, with r²SCAN, the best at each charge that the defect held. A relaxation stops, often at its first step in the second functional, once it is predicted to gain under 4 meV more in the first or 8 meV in the second, and that gain is counted. One that runs out of steps may have up to 50 meV left. The size correction (after Kumagai and Oba) uses a static permittivity of 12.0. Of two sites it is on the one that is lowest at a charge of −1, by 0.03 eV in PBEsol. Its other charges were started only there, and on another site its levels may differ.", "Aligned by the mean electrostatic potential, HSE06's valence-band top lies 0.69 eV below r²SCAN's, and its conduction-band bottom 0.05 eV above r²SCAN's, whose gap is 4.02 eV with the supercell's settings. Unless it is said below, a deep level stays put while those edges move, so its depth changes by that edge's shift.", "The level (+1/0) isn't settled, since if the localised hole comes out too deep, it comes out too near the valence band. The crossing (+1/−1) doesn't depend on that, and lies 0.21 eV above the valence-band top. At the level (0/−1) the hole is localised on a single N (one with 1 Al and 3 Si neighbours), though it is at the point of spreading. Its energy is taken from the orbital that it empties, in the distorted cell with that orbital filled, since r²SCAN would spread it out, and moves with the valence-band top from r²SCAN to HSE06. In our tests holes that spread this far over their neighbours came out 0.2 to 0.3 eV too deep in a cell of the usual size.", "At a charge of −1, it has 4 N at 1.86 Å, where Si had 4 N at 1.77 Å. At a charge of +1, it has 4 N at 1.83 to 1.87 Å, where Si had 4 N at 1.77 Å, and two N have formed a bond of 1.66 Å. At a charge of 0 the defect has the localised hole. 40% of its orbital is on one N, with 23% in all on two more N nearby. The first N's 3 bonds to Si, of 1.82 Å, lengthen by between 0.00 and 0.19 Å, and its bond to Al, of 1.86 Å, shortens by 0.03 Å.", "The following capture's numbers are only for information, and aren't settled, since the carrier is loosely trapped, and in GaN such a one's emission came out 0.8 eV too low. At a charge of 0 the defect can capture an electron from the conduction-band bottom, which frees 4.35 eV. The atoms then move, by 1.2 amu^½ Å in mass-weighted distance, and give 1.36 eV to phonons, so the emission peaks at 2.99 eV. Of that relaxation, 0.30 eV is the correction for the cell's size, mostly for the ions' polarisation beyond it. The motion and its forces are only those within the cell. By the forces that set off that motion, the phonons' mean energy is 90 meV, and so the Huang–Rhys factor is 15. That makes the band 0.82 eV wide at half its height in the cold, and 0.85 eV at 300 K. The two states' parabolas cross 1.6 eV up, which is the classical barrier to capture without light. Any error in HSE06's gap passes into these energies.", "These numbers aren't settled, and are only for information. Counted from the valence-band top, the runs put the level (+1/0) at 0.02 eV.", "N₂ is taken as no richer than at 1000 K and 1 bar, and all else is at 0 K. With the Fermi level less than 1.40 eV below the conduction-band bottom its energy is below zero, so it would form until it had pushed the Fermi level back.", "The charge 0 is stable by only 0.19 eV, which is within this method's error, so it may not be stable at all. This Al has no valence electron left to give once the defect's charge is −1, so at +1 the further holes are on the host's atoms. Only the nearest neighbours are listed, so longer bonds may be left out. HSE06 often makes so wide a gap too narrow, by a few tenths of an eV or, in the widest, by over 2 eV, so levels may lie further from one edge or both than is given, and one just inside the true gap may be missed. The edges' error also passes into the formation energies of charged states, and of those with a shallow or localised carrier.", "The remaining notes are on the crystal's structure and ground state.", "The crystal lies 161 meV per atom above another structure of this formula, a measured one (COD 2102550) in space group P6_3/m."]}, "run_times": {"this_property": ["Our DFT code, r²SCAN single point (14 atoms, 5×5×5 k-mesh): 6 s on 4 vCPUs (AMD EPYC).", "Our DFT code, HSE06 single point with band energies (14 atoms, 4×4×4 k-mesh, bands at 1 k-point): 15 s on 16 vCPUs (AMD EPYC).", "Our DFT code, r²SCAN single point with band energies (14 atoms, 6×6×6 k-mesh, bands at 4 k-points): 5 s on 4 vCPUs (AMD EPYC).", "Our DFT code, r²SCAN DFPT Γ-point phonons, permittivity and Born charges with their ground state (14 atoms, 5×5×5 k-mesh, further k-points of its own for the field's response): 12 s on 16 vCPUs (AMD EPYC).", "pydefect, finite-size charge corrections, 12 runs: 2 to 3 s each on 4 vCPUs, summing to 27 s.", "Its runs, timed or not, include those on the perfect crystal, and any on an element, but not those behind its hull of competing phases."]}}